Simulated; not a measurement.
{"formula": "Sr2YbIrO6", "space_group": "P2_1/c", "property": "band gap", "method": {"name": "HSE06, without phonons or spin–orbit coupling", "program": "dft", "known_error": "In our one test on a magnet of a 4d or 5d metal HSE06's gap was about 2 eV wider than the measured one, and in 44 magnetic insulators of 3d metals it missed by 0.7 eV on average."}, "notes": ["The least direct gap is taken within one spin.", "HSE06's band edges were sought on its k-mesh, at points where the ground state's bands lie at or near their edges, and where its own levels pointed to a narrower gap. So a place that symmetry doesn't fix is usually taken from those bands, and is only rough.", "HSE06 with spin–orbit coupling isn't set up here for magnets.", "Spin–orbit coupling, which is left out, splits a partly filled f shell, and may change this gap markedly.", "Coordinates of k are in the reciprocal axes of the conventional cell.", "The remaining notes are on the crystal's structure and ground state.", "r²SCAN binds trivalent Yb too weakly, by about 0.6 eV for each Yb atom beyond its usual error, and divalent YbCl₂ by 0.4, in our tests against measurement. It also puts Yb's filled 4f levels too high, which narrows the gap of a compound of divalent Yb or closes it.", "The magnetic orders were compared without spin–orbit coupling, which is strong on Ir, and can change which is lowest.", "r²SCAN can give a metal moments that are too large, or that the real one lacks, and can choose the wrong order."], "caution": "Some of these results are doubtful; see the notes after them.", "values": {"band_gap_eV": 0.82, "gap_type": "indirect", "valence_top_at": "near k = (0, 0.4, 0)", "conduction_bottom_at": "Γ", "least_direct_gap_eV": 1.02, "least_direct_gap_at": "near k = (0, 0, 0.33)", "band_gap_with_spin_orbit_eV": null}, "structure": {"cell": {"a": 5.756, "b": 5.755, "c": 9.936, "beta": 125.03}, "sites": [["Sr", "4e", 0.2572, 0.03, 0.7515], ["Yb", "2a", 0, 0, 0], ["Ir", "2d", 0.5, 0, 0.5], ["O", "4e", 0.1973, 0.0122, 0.2637], ["O", "4e", 0.2664, 0.7031, 0.0339], ["O", "4e", 0.333, 0.229, 0.0359]], "relaxed_in": "r²SCAN", "starting_structure": "a guess, made by putting other elements into another crystal's structure, and relaxing or resizing it with learned potentials"}, "ground_state": {"method": "r²SCAN", "program": "dft", "energy_above_hull_meV_per_atom": 0, "band_gap_eV": 0.0, "band_gap_with_spin_orbit_eV": 0.0, "magnetic_order": "ferromagnetic"}, "notes_on_the_results": {"notes": ["Both edges belong to the minority spin.", "HSE06 can hold up moments and open a false gap in a compound of a 4d or 5d metal that is really a metal, as many ruthenates and molybdates are.", "The structure was relaxed as a metal's, since r²SCAN leaves it no gap.", "The remaining notes are on the crystal's structure and ground state.", "With an open 4f shell on Yb, the crystal may really have a gap: in our tests r²SCAN left none in NaYbS₂, to which HSE06 gave 2.2 eV."]}, "run_times": {"this_property": ["HSE06 single point with band energies (20 atoms, 75 k-points, bands at 11 k-points, spin-polarised): 2.0 h on 16 vCPUs (Intel Xeon).", "HSE06 single point with band energies (20 atoms, 75 k-points, bands at 11 k-points, spin-polarised): 31 min on 32 vCPUs (Intel Xeon).", "PBEsol+U single point, 4 runs (20 atoms, 8 k-points, spin-polarised): 34 to 61 s each on 4 vCPUs (Intel Xeon), summing to 2.8 min.", "PBEsol+U search for the lowest filling of the orbitals (20 atoms, 8 k-points, spin-polarised, light settings): 4.5 min on 4 vCPUs (Intel Xeon).", "Together these used 50 vCPU-hours."]}}